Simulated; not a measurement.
{"formula": "Sr3WO6", "space_group": "Cc", "property": "band gap", "method": {"name": "HSE06, without phonons or spin–orbit coupling, but for the values that name the coupling", "program": "dft"}, "notes": ["The change that spin–orbit coupling makes to the gap is from HSE06 made self-consistent with it.", "Coordinates of k are in the reciprocal axes of the conventional cell."], "values": {"band_gap_eV": 4.57, "gap_type": "indirect", "valence_top_at": "Γ", "conduction_bottom_at": "zone-boundary point k = (0, 1, 0)", "least_direct_gap_eV": 4.6, "least_direct_gap_at": "zone-boundary point k = (0, 1, 0)", "band_gap_with_spin_orbit_eV": 4.53, "least_direct_gap_with_spin_orbit_eV": 4.56}, "structure": {"cell": {"a": 10.074, "b": 17.693, "c": 10.182, "beta": 108.66}, "sites": [["Sr", "4a", 0, 0.0674, 0], ["Sr", "4a", 0.0606, 0.259, 0.8729], ["Sr", "4a", 0.0664, 0.1046, 0.3821], ["Sr", "4a", 0.1001, 0.4251, 0.4006], ["Sr", "4a", 0.3269, 0.4051, 0.124], ["Sr", "4a", 0.335, 0.2645, 0.6063], ["Sr", "4a", 0.3382, 0.0918, 0.1838], ["Sr", "4a", 0.4192, 0.223, 0.9697], ["Sr", "4a", 0.4344, 0.0756, 0.5438], ["W", "4a", 0.2027, 0.0846, 0.7504], ["W", "4a", 0.2052, 0.4179, 0.7557], ["W", "4a", 0.2107, 0.2542, 0.2606], ["O", "4a", 0.0429, 0.382, 0.6104], ["O", "4a", 0.049, 0.0235, 0.7591], ["O", "4a", 0.0768, 0.156, 0.6282], ["O", "4a", 0.0905, 0.4148, 0.8762], ["O", "4a", 0.0923, 0.1701, 0.1723], ["O", "4a", 0.1028, 0.3165, 0.1215], ["O", "4a", 0.1184, 0.2708, 0.393], ["O", "4a", 0.1503, 0.4805, 0.1982], ["O", "4a", 0.2006, 0.137, 0.9156], ["O", "4a", 0.2052, 0.0276, 0.5826], ["O", "4a", 0.2728, 0.316, 0.8165], ["O", "4a", 0.3098, 0.4119, 0.6287], ["O", "4a", 0.3197, 0.1755, 0.3923], ["O", "4a", 0.3421, 0.333, 0.3598], ["O", "4a", 0.3403, 0.0122, 0.8515], ["O", "4a", 0.3435, 0.2375, 0.1661], ["O", "4a", 0.3542, 0.4579, 0.9083], ["O", "4a", 0.3646, 0.1434, 0.7425]], "relaxed_in": "r²SCAN", "starting_structure": "a calculated one from the Materials Project"}, "ground_state": {"method": "r²SCAN", "program": "dft", "energy_above_hull_meV_per_atom": 0, "band_gap_eV": 3.53, "band_gap_with_spin_orbit_eV": 3.48, "magnetic_order": "none"}, "notes_on_the_results": {"on_the_method": {"known_error": "In our tests on 35 oxides of early transition metals to which it gave over 4 eV, HSE06's gap was always wider than the measured one, mostly an edge of absorption, by 1.0 eV on average."}}, "run_times": {"this_property": ["HSE06 single point (60 atoms, 8 k-points): 30 s on 32 vCPUs (AMD EPYC).", "HSE06 single point with band energies (60 atoms, 5 k-points, bands at 2 k-points): 70 s on 32 vCPUs (Intel Xeon).", "HSE06+SOC single point with band energies (60 atoms, 5 k-points, bands at 2 k-points): 8.5 min on 32 vCPUs (AMD EPYC).", "Together these used 5.4 vCPU-hours."]}}